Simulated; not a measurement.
{"formula": "CaSnO3", "space_group": "R-3", "property": "surface energy and band edges", "of": {"face": "(0 1 -1 2)", "termination": "O, with O at 0.26 Å and Ca at 0.42 Å beneath it as cut"}, "method": {"name": "r²SCAN on a slab, with HSE06 for the band edges that are marked so", "program": "dft", "known_error": "In our tests on ten faces, ionisation energies were on average 0.4 eV off in HSE06 and 0.8 in r²SCAN, and up to 1.1 and 1.7 too low (MgO), and seven faces' affinities 0.3 and 0.4 eV off on average, and up to 0.9 and 1.2; the surface energy is untested."}, "notes": ["The band edges are the crystal's own, and leave out the face's states in the gap.", "The cut breaks 6.0 Ca–O (2.29 Å) and 6.0 Sn–O (2.06 Å) bonds per nm², for the two new faces together.", "The slab is bare and stoichiometric. A learned potential (PET-OMat) chose its cut and starting positions, from which r²SCAN relaxed it, with its middle held. A reconstruction may have been missed.", "The values leave out spin–orbit coupling.", "The remaining notes are on the crystal's structure and ground state.", "A real form can lie above another if it is made at high pressure or temperature. DFT can also misrank two forms, as r²SCAN puts rutile above anatase, and hcp Co above bcc.", "The gap in r²SCAN is typically 20 to 30% too narrow, by our tests."], "values": {"surface_energy_J_per_m2": 1.15, "ionisation_energy_eV": 6.18, "electron_affinity_eV": 2.39, "ionisation_energy_hse06_eV": 6.89, "electron_affinity_hse06_eV": 2.09, "gap_at_face_eV": 3.19, "filled_surface_states_above_valence_top_eV": 0.42, "empty_surface_states_below_conduction_bottom_eV": 0.18, "tensile_surface_stress_averaged_over_directions_N_per_m": 0.8, "outer_atoms_move_out_from_slab_middle_A": {"O": -0.05}}, "measured": ["Measured on CaSnO3 (Pnma): ionisation energy 8.207 eV (film, 17 nm, in situ UPS).", "Measured on CaSnO3 (Pnma): ionisation energy 8.305 eV (film, 12 nm, in situ UPS)."], "structure": {"cell": {"a": 5.502, "c": 15.3}, "sites": [["Ca", "6c", 0, 0, 0.1376], ["Sn", "6c", 0, 0, 0.3456], ["O", "18f", 0.0195, 0.3885, 0.924]], "relaxed_in": "r²SCAN", "starting_structure": "a measured one from the Crystallography Open Database", "slab": {"atoms": 50, "thickness_A": 20.2, "surface_cell": {"a": 5.5, "b": 6.01, "gamma": 90.0}}}, "ground_state": {"method": "r²SCAN", "program": "dft", "energy_above_hull_meV_per_atom": 13, "magnetic_order": "none"}, "notes_on_the_results": {"notes": ["The remaining notes are on the crystal's structure and ground state.", "The crystal lies 13 meV per atom above another structure of this formula, a measured one (COD 9015404) in space group Pnma."]}, "run_times": {"this_property": ["The learned potential PET-OMat, first guess at the structure, which DFT may not use (10 atoms): 9 s on 4 vCPUs (AMD EPYC).", "The learned potential PET-OMat, screening and relaxations of candidate slabs, 3 runs (at most 128 atoms): from 71 s (1 face) to 4.7 min (14 faces) on 16 vCPUs, summing to 7.3 min.", "r²SCAN relaxation in a fixed cell, 6 runs (cell with vacuum): from 7 s (30 atoms, 9 k-points, 4 steps) to 23 s (60 atoms, 6 k-points, 5 steps) on 16 vCPUs (AMD EPYC), summing to 88 s.", "r²SCAN single point, 7 runs: from 8 s (10 atoms, 80 k-points) to 22 s (40 atoms, 16 k-points, cell with vacuum) on 4 vCPUs (AMD EPYC), summing to 88 s.", "r²SCAN single point, 5 runs (cell with vacuum): from 12 s (40 atoms, 6 k-points) to 27 s (60 atoms, 12 k-points) on 16 vCPUs, summing to 88 s.", "r²SCAN single point with band energies, 3 runs (cell with vacuum): from 17 s (40 atoms, 16 k-points, bands at 14 k-points) to 71 s (60 atoms, 12 k-points, bands at 29 k-points) on 16 vCPUs, summing to 2.3 min.", "r²SCAN single point with band energies, 2 runs (10 atoms, bands at 1 k-point): 5 s (50 k-points) and 6 s (4×4×4 k-mesh) on 4 vCPUs (AMD EPYC).", "HSE06 single point with band energies (10 atoms, 50 k-points, bands at 2 k-points): 14 s on 16 vCPUs (Intel Xeon).", "HSE06 single point, 3 runs (cell with vacuum): from 79 s (30 atoms, 9 k-points) to 8.7 min (40 atoms, 6 k-points) on 16 vCPUs, summing to 14 min.", "Together these used 7.1 vCPU-hours.", "These runs were for 3 cuts of its faces together."]}}